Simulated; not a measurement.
{"formula": "Nd4Bi3", "space_group": "I-43d", "property": "electric field gradients and quadrupole couplings", "method": {"name": "r²SCAN+rVV10", "program": "our DFT code", "known_error": "These runs use our DFT code's usual PAW data, as the ground state did."}, "notes": ["Spin–orbit coupling is left out, which can move the gradients at and beside Bi. In our tests it moved some heavy elements' by next to nothing, and Bi's in Bi₂Se₃ by over half.", "The gradients are those of the magnetic state, whose order, uneven filling of the orbitals or slight distortion can give a site a gradient or an asymmetry that the structure's symmetry forbids. Where it makes a site's atoms differ, the largest is given. An NQR line leaves out the hyperfine field of that order, which would split it.", "In our tests on five metals of lanthanides with 4f in the core, each relaxed in both codes, our DFT code's and VASP's gradients at atoms other than the lanthanide and Pt differed by up to a quarter, and small ones and their asymmetries by more.", "Any hyperfine field from the 4f moments of Nd is left out.", "The remaining notes are on the crystal's structure and ground state.", "Nd is calculated as trivalent, with its 4f electrons held in the core, so their moment and levels are left out. Its PAW file is pslibrary's, regenerated with an added f projector that was set by agreement with VASP.", "The ground state's values with spin–orbit coupling are our DFT code's without it, plus the changes that VASP finds in r²SCAN, since our DFT code can't add it with our PAW files that hold 4f electrons in the core."], "caution": "The crystal's structure or ground state is in some doubt; see the notes after the results.", "values": {"sites": {"Nd": {"Vzz_1e21_V_per_m2": null}, "Bi": {"Vzz_1e21_V_per_m2": 17.0, "asymmetry": 0.0, "Vzz_axis": "along ⟨100⟩", "isotope": "209Bi", "quadrupole_coupling_size_MHz": 174, "highest_NQR_line_MHz": 29.0}}}, "structure": {"cell": {"a": 9.638}, "sites": [["Nd", "16c", 0.0712, 0.0712, 0.0712], ["Bi", "12a", 0.375, 0, 0.25]], "relaxed_in": "r²SCAN+rVV10", "starting_structure": "a calculated one from the Materials Project"}, "ground_state": {"method": "r²SCAN+rVV10", "program": "our DFT code", "energy_above_hull_meV_per_atom": 26, "magnetic_order_without_4f_moments": "ferromagnetic"}, "notes_on_the_results": {"notes": ["The gradients are for atoms at rest. Vzz is the tensor's principal value of largest size. A coupling is the size of eQVzz/h, for the isotope's tabulated quadrupole moment Q (Stone, IAEA, INDC(NDS)-0833, 2021, and for Bi arXiv:2503.19488).", "In 10²¹ V/m², Vzz comes out as −1.24 (asymmetry 0.00) at Nd. That isn't given as a value, since the 4f electrons are frozen as a round shell, which leaves out their own gradient.", "Among the atoms of Bi, Vzz lies along 3 different directions.", "By Löwdin's projections in our DFT code, Bi's p orbital along the axis of Vzz holds 1.25 electrons, and the two across it 1.28 each on average. These counts move charge from anions to cations, so they compare only between sites with like neighbours, and to about 0.03 electron. In our tests an imbalance of under 0.2 electron followed the gradient poorly.", "The remaining notes are on the crystal's structure and ground state.", "DFT often gives a metal weak moments, outside its 4f shells, that the real one lacks, so this one's may not be real."]}, "run_times": {"this_property": ["Our DFT code, r²SCAN+rVV10 single point with electric field gradients (14 atoms, 8×8×8 k-mesh, spin-polarised): 16 min on 4 vCPUs (Intel Xeon).", "Our DFT code, r²SCAN+rVV10 single point with electric field gradients on a coarser k-mesh as a check (14 atoms, 6×6×6 k-mesh, spin-polarised): 2.3 min on 4 vCPUs (Intel Xeon).", "Our DFT code, r²SCAN+rVV10 single point, 2 runs (14 atoms, 6×6×6 k-mesh, spin-polarised): 62 to 71 s each on 16 vCPUs (AMD EPYC).", "Together these used 1.8 vCPU-hours."]}}